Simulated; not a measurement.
{"formula": "Rb2ZrCl6", "space_group": "Fm-3m", "property": "effective masses", "method": {"name": "r²SCAN+rVV10 without spin–orbit coupling or phonons, as the bare bands' conductivity masses, averaged over each edge's carriers at 300 K", "program": "The DFT code and BoltzTraP2 26.3.1", "known_error": "In our tests against HSE06 with spin–orbit coupling, r²SCAN's mean masses were 8% off for the electrons of 12 semiconductors and 13% off for the holes of nine, which were mostly too light."}, "notes": ["The distance to the next band is the least at one k-point, among the states within 0.1 eV of the edge.", "Spin–orbit coupling splits a degenerate valence top, and in our tests on nine cubic crystals made the holes' density-of-states mass 1.8 times lighter.", "The remaining notes are on the crystal's structure and ground state.", "The gap of a halide in r²SCAN+rVV10 is typically 25 to 35% too narrow, by our tests."], "structure": {"cell": {"a": 10.053}, "sites": [["Rb", "8c", 0.25, 0.25, 0.25], ["Zr", "4a", 0, 0, 0], ["Cl", "24e", 0.2454, 0, 0]], "relaxed_in": "r²SCAN+rVV10", "starting_structure": "a measured one from the Crystallography Open Database"}, "values": {"electron_mass_mₑ": 2.3, "electron_density_of_states_mass_mₑ": 9.7, "effective_density_of_conduction_states_at_300_K_per_cm3": 7.6e+20, "conduction_bottom_at": "Γ", "distance_to_the_next_conduction_band_eV": 0.0, "hole_mass_mₑ": 2.0, "hole_density_of_states_mass_mₑ": 7.7, "effective_density_of_valence_states_at_300_K_per_cm3": 5.4e+20, "valence_top_at": "Γ", "distance_to_the_next_valence_band_eV": 0.0}, "ground_state": {"method": "r²SCAN+rVV10", "program": "dft", "energy_above_hull_meV_per_atom": 0, "magnetic_order": "none"}, "notes_on_the_results": {"notes": ["Three bands meet at the conduction bottom.", "Three bands meet at the valence top."]}, "run_times": {"this_property": ["r²SCAN+rVV10 single point with band energies, 3 runs (9 atoms, 4×4×4 k-mesh): from 5 s (bands at 16 k-points) to 7 s (bands at 11 k-points) on 4 vCPUs (AMD EPYC), summing to 17 s.", "r²SCAN+rVV10 single point with band energies, 4 runs (9 atoms, 4×4×4 k-mesh): from 6 s (bands at 76 k-points) to 11 s (bands at 320 k-points) on 16 vCPUs (AMD EPYC), summing to 35 s.", "BoltzTraP2, band interpolation and Boltzmann transport (9 atoms, 9 bands, 236 irreducible k-points): 12 s on 4 vCPUs (AMD EPYC).", "Together these used 11 vCPU-minutes."]}}